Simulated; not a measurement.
{"formula": "Ga3AlAs4", "space_group": "P-43m", "property": "a dopant's or impurity's charge states, levels and formation energy", "of": {"defect": "O on As's site"}, "series": ["Guests on As's site in Ga3AlAs4 (P-43m)", "O on As's site in different crystals"], "results": {"r²SCAN": {"method": {"name": "r²SCAN supercell at one k-point, searched from several starting structures in PBEsol, corrected for its size, and set against HSE06's band edges, with the energies of the states that are stable or nearly so from a larger supercell of 96 atoms at four k-points", "program": "VASP 6.6.1 for the supercells and the alignment of the band edges, and our DFT code for the host's permittivities, gap in HSE06 and competing phases, with our own scripts for the search, the relaxations and the size correction", "known_error": "As it's run here, 16 levels of single donors were 0.12 eV from measured ones on average, or 39% of their mean depth. It gave no value for 4 more, which may be the harder ones. The tests of the method as it's run here weren't blind: the calculation, and our rules for which values count, were refined after results on those cases had been seen, though nothing was fitted to them. With earlier builds and no larger supercell, a blind test missed our pass mark on 20 donors, whose depths were 0.15 eV from measured ones on average (75% of the mean depth). Formation energies were checked only for 8 interstitial 3d metals in Si, and were 0.43 eV (16%) from measured ones on average, and mostly too low.", "formation_energies": "They are VASP's, all raised by 0.08 eV, which is our DFT code's difference from it on single points at a charge of +1, each with its own elements. That is because VASP's PAW files here are lighter."}, "values": {"host_band_gap_in_HSE06_eV": 1.67, "stable_charges": [1, -1], "further_charges_may_be_stable": true, "transition_levels": [{"charges": "+1/-1", "above_valence_band_eV": 0.98, "below_conduction_band_eV": 0.69}], "formation_energy_with_fermi_level_at_valence_band_top_eV": {"+1": 2.76, "0": 3.76, "-1": 4.71, "-2": 6.86, "-3": 8.85}, "formation_energy_with_fermi_level_in_mid_gap_eV": 3.59, "growth_for_these_energies": {"favours_the_defect": "most", "chemical_potentials_from_elements_at_0_K_eV": {"O": -5.28, "As": -0.9}, "in_equilibrium_with": ["elemental Ga", "solid GaAs from the Materials Project", "solid AlAs from the Materials Project", "solid Al₂O₃ from the Materials Project"]}}, "bader_charges": {"method": "Bader's partition of r²SCAN's density in our DFT code, on VASP's structures and spins, in units of e. They are usually much smaller than formal charges.", "by_the_cell's_charge": {"+1": {"guest": -1.47, "atom_that_it_replaces": -1.1, "nearest_neighbours": [{"element": "Ga", "count": 2, "mean_charge": 1.0, "in_the_perfect_crystal": 0.77}, {"element": "Al", "count": 1, "mean_charge": 2.22, "in_the_perfect_crystal": 2.1}]}, "−1": {"guest": -1.52, "atom_that_it_replaces": -1.1, "nearest_neighbours": [{"element": "Ga", "count": 1, "mean_charge": 1.07, "in_the_perfect_crystal": 0.77}, {"element": "Al", "count": 1, "mean_charge": 2.25, "in_the_perfect_crystal": 2.1}]}}}, "second_code": {"method": "Our DFT code repeated the stable states in r²SCAN as single points on VASP's structures and spins, with its own PAW files and its own energies of the elements. It then searched each for a lower electronic state, with the spin free and the atoms held. The structures, the band edges, any change in a larger supercell and any hydrogen-like estimate are taken from the first calculation, so those aren't checked.", "levels_above_valence_band": {"(+1/−1)": {"VASP_eV": 0.98, "dft_eV": 0.98, "difference_as_percent_of_the_gap": 0.2}}, "formation_energy_from_the_elements_in_mid_gap": {"difference_as_percent": 9.7}, "search_by_charge": {"+1": "It found no state more than 0.05 eV lower.", "−1": "It found no state more than 0.05 eV lower."}}, "g0w0": {"method": "Our DFT code ran G₀W₀ from r²SCAN, without spin–orbit coupling, on the host's own cell, with a k-mesh of 3×3×3, and on the defect's closed shells, with the supercell's 48 sites and one k-point. A closed shell's quasiparticle gives the level with the atoms held, and our own code corrects that for the cell's size, taking its charge as a point. VASP's energy of the relaxation that follows is added where an electron leaves, and subtracted where one arrives. A level that takes several electrons at once is the mean of its steps. These levels weren't converged in the cell's size or checked against measurements, and a d or f level can depend strongly on the functional from which G₀W₀ starts.", "host's_gap_eV": 1.76, "levels": {"(+1/−1)": {"r²SCAN's_level_as_percent_of_HSE06's_gap": 58, "G₀W₀'s_level_above_its_valence_band_eV": 1.11, "as_percent_of_its_gap": 63, "steps": [{"from_charge": 1, "to_charge": 0, "G₀W₀'s_level_with_the_atoms_held_eV": 1.64, "r²SCAN's_relaxation_energy_eV": 0.36, "change_in_a_larger_supercell_eV": -0.1}, {"from_charge": -1, "to_charge": 0, "G₀W₀'s_level_with_the_atoms_held_eV": 0.22, "r²SCAN's_relaxation_energy_eV": 0.77, "change_in_a_larger_supercell_eV": 0.04}]}}}}, "HSE06": {"method": {"name": "HSE06 supercell at one k-point, with the atoms relaxed from where r²SCAN left them after a search in PBEsol, and corrected for its size, with r²SCAN's changes of energy in a larger supercell of 96 atoms at four k-points", "program": "Our DFT code, after the semilocal runs in VASP 6.6.1, with our own scripts for the search, the relaxations and the size correction", "known_error": "As it's run here, 19 levels of single donors were 0.10 eV from measured ones on average, or 32% of their mean depth. It gave no value for 1 more, which may be the harder ones. The tests of the method as it's run here weren't blind: the calculation, and our rules for which values count, were refined after results on those cases had been seen, though nothing was fitted to them. With an earlier build of VASP, no larger supercell and the atoms held, a blind test missed our pass mark on 20 donors, whose depths were 0.13 eV from measured ones on average (59% of the mean depth)."}, "values": {"host_band_gap_eV": 1.67, "stable_charges": [1, -1], "further_charges_may_be_stable": true, "transition_levels": [{"charges": "+1/-1", "above_valence_band_eV": 1.02, "below_conduction_band_eV": 0.65}]}}, "DD-RSH-CAM": {"method": {"name": "DD-RSH-CAM supercell at one k-point, with the atoms relaxed from where r²SCAN left them after a search in PBEsol, and corrected for its size, with r²SCAN's changes of energy in a larger supercell of 96 atoms at four k-points", "program": "Our DFT code, after the semilocal runs in VASP 6.6.1, with our own scripts for the search, the relaxations and the size correction", "known_error": "As it's run here, 20 levels of single donors were 0.15 eV from measured ones on average, or 50% of their mean depth, and mostly too deep. The tests of the method as it's run here weren't blind: the calculation, and our rules for which values count, were refined after results on those cases had been seen, though nothing was fitted to them. With an earlier build of VASP, no larger supercell and the atoms held, a blind test missed our pass mark on 17 donors, whose depths were 0.19 eV from measured ones on average (79% of the mean depth)."}, "values": {"host_band_gap_eV": 1.89, "stable_charges": [1, -1], "further_charges_may_be_stable": true, "transition_levels": [{"charges": "+1/-1", "above_valence_band_eV": 1.03}]}}}, "formation_energy_from_the_elements_in_mid_gap": {"about": "The guest comes from its element at 0 K, and any atom that it replaces returns to its own, so no compound limits their chemical potentials. The Fermi level is in the middle of HSE06's gap, and each method has its own lowest charge there. The elements have r²SCAN's structures and magnetic orders in each method, but for weak moments and moves worth under 0.05 eV, and any change that r²SCAN found in a larger supercell is added in each. Unless it's noted otherwise, the r²SCAN and rev-vdW-DF2 values are VASP's, shifted by our DFT code's difference from it on single points in r²SCAN. The HSE06 value comes from the same code and supercells as its levels, with no dispersion forces. The rev-vdW-DF2 value comes from single points in VASP on r²SCAN's structures and spins, at each charge within 0.5 eV of the lowest in r²SCAN. HSE06's and rev-vdW-DF2's formation energies haven't been checked against measurements.", "r²SCAN": {"program": "VASP, shifted towards our DFT code", "charge": 1}, "HSE06": {"program": "our DFT code", "charge": 1, "energy_eV": -0.67, "by_charge_with_fermi_level_at_valence_band_top_eV": {"+1": -1.51, "−1": 0.54}}, "rev-vdW-DF2": {"program": "VASP, shifted towards our DFT code", "charge": 1, "energy_eV": -1.2}}, "explaining_quantities": {"about": "These are for the first supercell, and the charges that came out stable, except those whose energy is only an estimate. Each functional relaxes from the last one's structure, and stops once it's predicted to gain under 8 meV more (16 in r²SCAN, after its first step), so distances may be a few hundredths of an Å off its own minimum, or still the last one's. One k-point can split bonds that should be equal, by as much as 6% for a soft centre in a narrow gap, and so a splitting of that size doesn't show a real distortion. A guest's move off its site may be false too. Orbitals are Kohn–Sham ones at the supercell's one k-point, which misses the band edges, and count from that functional's own valence-band top with no correction for the cell's charge, so they aren't transition levels. The nearest atoms needn't all be bonded.", "host_band_edges_on_r²SCAN's_structure_with_the_mean_potentials_aligned": {"r²SCAN": {"valence_band_top_eV": 0.0, "conduction_band_bottom_eV": 1.28}, "HSE06": {"valence_band_top_eV": -0.18, "conduction_band_bottom_eV": 1.49}}, "host_static_permittivity_in_r²SCAN_principal_values": [12.6, 12.6, 12.6], "r²SCAN": {"moments_and_shares": "within VASP's atomic spheres", "nearest_atoms_of_the_replaced_atom_Å": {"Al": [2.45], "Ga": [2.46, 2.46, 2.46]}, "by_charge": {"+1": {"no_atom_moved_in_this_functional": true, "nearest_atoms_Å": {"Al": [1.85], "Ga": [2.07, 2.08, 3.37]}, "guest_off_its_site_Å": 0.48, "largest_move_of_a_host_atom_Å": 0.46, "the_cell's_moment_μB": 0, "highest_filled_orbital": {"eV": -0.63, "percent_on_the_guest": 0}, "lowest_empty_orbital": {"eV": 1.36, "percent_on_the_guest": 6}}, "-1": {"nearest_atoms_Å": {"Al": [1.76], "Ga": [1.91, 2.57, 2.8]}, "guest_off_its_site_Å": 0.83, "largest_move_of_a_host_atom_Å": 0.74, "the_cell's_moment_μB": 0, "highest_filled_orbital": {"eV": -0.06, "percent_on_the_guest": 13}, "lowest_empty_orbital": {"eV": 1.66, "percent_on_the_guest": 4}}}}, "HSE06": {"moments_and_shares": "Hirshfeld's and Voronoi's, in our DFT code", "nearest_atoms_of_the_replaced_atom_Å": {"Al": [2.45], "Ga": [2.46, 2.46, 2.46]}, "by_charge": {"+1": {"nearest_atoms_Å": {"Al": [1.85], "Ga": [2.07, 2.08, 3.41]}, "guest_off_its_site_Å": 0.49, "largest_move_of_a_host_atom_Å": 0.47, "the_cell's_moment_μB": 0, "highest_filled_orbital": {"eV": -0.67, "percent_on_the_guest": 0}, "lowest_empty_orbital": {"eV": 1.77, "percent_on_the_guest": 8}}, "-1": {"nearest_atoms_Å": {"Al": [1.73], "Ga": [1.85, 2.69, 2.94]}, "guest_off_its_site_Å": 0.93, "largest_move_of_a_host_atom_Å": 0.75, "the_cell's_moment_μB": 0, "highest_filled_orbital": {"eV": -0.16, "percent_on_the_guest": 7}, "lowest_empty_orbital": {"eV": 2.06, "percent_on_the_guest": 3}}}}, "DD-RSH-CAM": {"moments_and_shares": "Hirshfeld's and Voronoi's, in our DFT code", "nearest_atoms_of_the_replaced_atom_Å": {"Al": [2.45], "Ga": [2.46, 2.46, 2.46]}, "by_charge": {"+1": {"nearest_atoms_Å": {"Al": [1.83], "Ga": [2.06, 2.07, 3.39]}, "guest_off_its_site_Å": 0.48, "largest_move_of_a_host_atom_Å": 0.45, "the_cell's_moment_μB": 0, "highest_filled_orbital": {"eV": -0.64, "percent_on_the_guest": 0}, "lowest_empty_orbital": {"eV": 1.79, "percent_on_the_guest": 8}}, "-1": {"nearest_atoms_Å": {"Al": [1.72], "Ga": [1.84, 2.61, 2.88]}, "guest_off_its_site_Å": 0.89, "largest_move_of_a_host_atom_Å": 0.73, "the_cell's_moment_μB": 0, "highest_filled_orbital": {"eV": -0.11, "percent_on_the_guest": 7}, "lowest_empty_orbital": {"eV": 2.18, "percent_on_the_guest": 3}}}}}, "structure": {"host": {"relaxed_in": "r²SCAN", "relaxed_by": "our DFT code", "cell": {"a": 5.671}, "sites": [["Ga", "3c", 0, 0.5, 0.5], ["Al", "1a", 0, 0, 0], ["As", "4e", 0.2498, 0.2498, 0.2498]], "starting_structure": "an ordered model of a disordered alloy, made by putting other elements into a structure from the Materials Project or the Crystallography Open Database and relaxing it with the learned potential PET-OMat"}, "defect_in_r²SCAN": {"supercell_vectors_Å": [[-5.671, -5.671, 5.671], [-5.671, 5.671, 5.671], [-5.671, 0.0, -11.342]], "the_16_nearest_atoms_from_the_guest_by_charge_Å": {"+1": [["Al", -1.3, -0.92, -0.92], ["Ga", 1.07, 1.45, -1.03], ["Ga", 1.07, -1.03, 1.45], ["Ga", -1.93, 1.94, 1.97], ["As", -0.25, -2.51, -2.51], ["As", 2.57, 0.25, -2.55], ["As", 2.6, -2.54, 0.24], ["As", -2.95, 0.26, -2.44], ["As", -2.95, -2.44, 0.27], ["As", -0.24, 3.02, -2.46], ["As", -0.24, -2.46, 3.03], ["As", 2.52, 3.02, 0.28], ["As", 2.53, 0.28, 3.02], ["Ga", 1.15, -3.96, -1.13], ["Ga", 1.13, -1.13, -3.99], ["Al", 4.04, -1.12, -1.14]], "-1": [["Al", -0.69, -1.11, -1.18], ["Ga", -0.71, 1.3, 1.21], ["Ga", 2.28, -0.83, 0.84], ["Ga", 2.37, 1.06, -1.04], ["As", -2.06, -2.76, 0.01], ["As", -2.07, 0.06, 2.82], ["As", -2.05, 0.1, -2.84], ["As", -2.06, 2.92, -0.03], ["As", 0.94, -2.53, 2.55], ["As", 0.76, -2.59, -2.71], ["As", 0.87, 2.7, -2.63], ["As", 0.86, 2.76, 2.61], ["Ga", -3.48, 1.51, -1.44], ["Ga", -3.5, -1.46, 1.52], ["Ga", -0.55, -4.11, 1.39], ["Al", -0.53, -1.34, 4.13]]}}}, "notes": {"on all the methods": ["Charges from +1 to −3 were calculated, in a supercell of 48 atoms whose images lie 9.8 Å apart. There, at one mean-value k-point, away from Γ, VASP relaxed 75 defect structures with PBEsol, and then, with r²SCAN, the best at each charge that the defect held. A relaxation stops, often at its first step in the second functional, once it is predicted to gain under 4 meV more in the first or 8 meV in the second (16 after its first step), and that gain is counted. One that runs out of steps may have up to 50 meV left. The size correction (after Kumagai and Oba) uses a static permittivity of 12.6. Of the structures in PBEsol, 40 began from random distortions, at charges of +1, 0, −1 and −2, and one of these came to no usable end. Where PBEsol left other forms near the best there, the lowest few were relaxed in r²SCAN too. Last, five in PBEsol began from the best structure of a nearby charge. That stage, with its finds carried to nearby charges, lowered the first supercell's own state by 0.17 eV at −1 and 0.18 eV at −2.", "Only the nearest neighbours are listed, so longer bonds may be left out.", "Every value leaves out spin–orbit coupling, which in r²SCAN narrows the host's gap by 0.10 eV (8%).", "The host was relaxed with its symmetry kept. On a coarser k-mesh that both codes took, VASP's gap with the supercell's PAW files differs from our DFT code's in HSE06 by −0.017 eV (−1.0%), and in DD-RSH-CAM by −0.084 eV (−4.5%). The conduction-band bottom is set by our DFT code's gap, so depths below it from VASP's cells would change by as much against VASP's own.", "DD-RSH-CAM's share of exact exchange comes from the electronic permittivity in r²SCAN, and wasn't made self-consistent. Fitted to the screening in the random-phase approximation on r²SCAN's bands, its inverse range is 1.20 Å⁻¹.", "The search can still miss a lower structure. In 91 settled defects of a random sample, twelve further random starting structures at each charge that they held lowered the least energy at some Fermi level by over 0.1 eV in 11, in r²SCAN's first supercell. The median of those falls was 0.4 eV (17% of the gap), and the largest 1.9 eV. Counting unstable charges too, 27 of 424 states fell by over 0.1 eV. This record's values include no such further random structures.", "At a charge of −1 and −2, the stage with random starts replaced the search's earlier state, for a gain of under 0.5 eV. That earlier state didn't go on to any larger supercell or hybrid, where it could be the lower. ", "To scale any error here, 0.1 eV is 6% of this crystal's gap in HSE06. The tests and other runs of ours that the methods' notes cite mostly used earlier builds of the programs."], "on r²SCAN": ["Aligned by the mean electrostatic potential, HSE06's valence-band top lies 0.18 eV below r²SCAN's, and its conduction-band bottom 0.21 eV above r²SCAN's, whose gap is 1.28 eV with the supercell's settings. Unless it is said below, a deep level stays put while those edges move, so its depth changes by that edge's shift.", "With r²SCAN, VASP also relaxed the states that are stable or nearly so in a larger supercell, of 96 atoms whose images lie 13.9 Å apart, and corrected them likewise. That changed their energies by −0.06 eV at +1, −0.15 eV at 0, +0.08 eV at 0 with the electron trapped and −0.11 eV at −1. In that cell they and the perfect crystal were last relaxed with four k-points in place of one, which by itself changed their energies by up to 0.07 eV, except that a state with a trapped or a widely spread carrier kept one, and takes that change from a state without it. The results include those changes, while the structures and the relaxation that follows a capture are the first cell's. Any other charge takes the change of the nearest one that was repeated without a trapped carrier. Counting from the valence-band top, the first cell alone gave (+1/−1) at 1.01 eV.", "The level (+1/−1) takes more than one electron at once, but there the charge 0 lies 0.02 eV higher, so near that a negative U isn't shown.", "At a charge of +1, it has 1 Al at 1.85 Å and 2 Ga at 2.07 Å, where As had 1 Al at 2.45 Å and 3 Ga at 2.46 Å (of which 1 Ga is now 3.37 Å away), and lies 0.5 Å off the site. At a charge of −1, it has 1 Al at 1.76 Å and 2 Ga at 1.91 to 2.57 Å, where As had 1 Al at 2.45 Å and 3 Ga at 2.46 Å (of which 1 Ga is now 2.80 Å away), and lies 0.8 Å off the site, and 2 Ga atoms have moved 0.6 to 0.7 Å off their sites.", "At a charge of −3 it or the atoms near it can rearrange, but the best such structure that was found misses being stable by 0.79 eV where it comes nearest: it has 1 Al at 1.74 Å and 2 Ga at 1.97 to 2.29 Å, where As had 1 Al at 2.45 Å and 3 Ga at 2.46 Å (of which 1 Ga is now 3.07 Å away), and lies 1.1 Å off the site, and 2 Ga atoms have moved 0.8 to 0.9 Å towards the defect's site.", "These energies put the crystal 3 meV per atom above its competing phases of other formulas, which is within the functional's error, so it is taken as level with them, which narrows the chemical potentials' range or fixes them.", "At a charge of −1 the defect can capture a hole from the valence-band top, which frees 0.96 eV. The atoms then move, by 11.1 amu^½ Å in mass-weighted distance, and give 0.77 eV to phonons, so the emission peaks at 0.19 eV. Of that relaxation, 0.02 eV is the correction for the cell's size, mostly for the ions' polarisation beyond it. The motion and its forces are only those within the cell. By the forces that set off that motion, the phonons' mean energy is 16 meV, and so the Huang–Rhys factor is 49. That makes the band 0.26 eV wide at half its height in the cold, and 0.48 eV at 300 K. The two states' parabolas cross 0.01 eV up, which is the classical barrier to capture without light. Any error in HSE06's gap passes into these energies. This capture is at the level (0/−1), 0.96 eV above the valence-band top and 0.71 eV below the conduction-band bottom. That isn't among the levels above, since the state at a charge of 0 misses being stable by 0.02 eV where it comes nearest. In that state, with one unpaired electron and 44% of the atoms' spin on one Ga, it has 1 Al at 1.85 Å and 2 Ga at 2.06 Å, where As had 1 Al at 2.45 Å and 3 Ga at 2.46 Å (of which 1 Ga is now 3.03 Å away), and lies 0.6 Å off the site. Stiff modes rule the phonons' mean energy, so the Huang–Rhys factor is a lower bound. By these energies so much of what the capture frees goes to phonons that it would hardly give light, so its peak and width are only for information. In our tests of an earlier version of this method in GaN, emission peaks were 0.15 to 0.9 eV too low, or 4 to 26% of its gap.", "O₂ is taken as no richer than at 1000 K and 1 bar, and all else is at 0 K.", "At a charge of −2, where it isn't stable, the last carriers may be the band's own, which only so small a cell holds near the defect. The size correction reaches 1.5 eV in the first supercell, so the energy at a charge of −3 is less sure.", "The chemical potentials rest on energies at 0 K in r²SCAN, by our DFT code, of the elements, the host and any competing phases, each relaxed within its symmetry and searched for lower magnetic states in small cells. Those phases were picked from lists of known and predicted crystals by earlier calculations and learned potentials' estimates, so one may have been missed. Unmeasured cells that seem to be only the host with a little of the guest weren't counted."], "on HSE06": ["Our DFT code then relaxed the perfect cell and six of the defect's structures in HSE06, on the same lattice. The perfect cell's atoms hardly moved. The valence-band top and the gap of 1.67 eV are HSE06's by our DFT code for the crystal's own cell, whose atoms were relaxed likewise, but on a k-mesh and with its symmetry kept. That hardly changed the gap.", "At each structure's end our DFT code searched for a lower electronic state, with the net spin free. The atoms were held in that search, so it can miss a state that is lower only once they have moved. For the states that count it found none more than 0.03 eV lower.", "With r²SCAN, VASP also relaxed the states that are stable or nearly so in a larger supercell, of 96 atoms whose images lie 13.9 Å apart, and corrected them likewise. That changed their energies by −0.06 eV at +1, −0.15 eV at 0 and −0.11 eV at −1. In that cell they and the perfect crystal were last relaxed with four k-points in place of one, which by itself changed their energies by up to 0.07 eV, except that a state with a trapped or a widely spread carrier kept one, and takes that change from a state without it. HSE06 wasn't run in that cell, and its energies at those charges are given the same changes. Any other charge takes the change of the nearest one that was repeated without a trapped carrier. Where its own electron is spread and not trapped, that state takes the change of the one without it.", "As the Fermi level rises through the gap, the defect's charge goes from +1 to −1. (+1/−1) lies 1.02 eV above the valence-band top and 0.65 eV below the conduction-band bottom. It takes more than one electron at once, but there the charge 0 lies 0.08 eV higher, so near that a negative U isn't shown.", "Counting from the valence-band top, the study from r²SCAN's energies, in the same gap, has (+1/−1) at 0.98 eV.", "At a charge of +1, it has 1 Al at 1.85 Å and 2 Ga at 2.07 Å, where As had 1 Al at 2.45 Å and 3 Ga at 2.46 Å (of which 1 Ga is now 3.41 Å away), and lies 0.5 Å off the site. At a charge of −1, it has 1 Al at 1.73 Å and 1 Ga at 1.85 Å, where As had 1 Al at 2.45 Å and 3 Ga at 2.46 Å (of which 2 Ga are now 2.69 to 2.94 Å away), and lies 0.9 Å off the site, and 2 Ga atoms have moved 0.6 to 0.7 Å off their sites.", "The defect's own relaxation in HSE06 gained 0.01 eV at +1, 0.01 eV at 0, 0.04 eV at −1, 0.02 eV at −2 and 0.02 eV at −3.", "The following capture's numbers are only for information, and aren't settled, since one of its two states isn't counted as stable. At a charge of −1 the defect can capture a hole from the valence-band top, which frees 0.95 eV. The atoms then move, by 11.6 amu^½ Å in mass-weighted distance, and give 0.87 eV to phonons, so the emission peaks at 0.08 eV. Of that relaxation, 0.02 eV is the correction for the cell's size, mostly for the ions' polarisation beyond it. The motion and its forces are only those within the cell. By the forces that set off that motion, the phonons' mean energy is 18 meV, and so the Huang–Rhys factor is 50. That makes the band 0.29 eV wide at half its height in the cold, and 0.51 eV at 300 K. The two states' parabolas cross 0.00 eV up, which is the classical barrier to capture without light. Any error in HSE06's gap passes into these energies. This capture is at the level (0/−1), 0.95 eV above the valence-band top and 0.73 eV below the conduction-band bottom. That isn't among the levels above, since the state at a charge of 0 misses being stable by 0.08 eV where it comes nearest. In that state, with one unpaired electron and 38% of the atoms' spin on one Ga, it has 1 Al at 1.85 Å and 2 Ga at 2.05 Å, where As had 1 Al at 2.45 Å and 3 Ga at 2.46 Å (of which 1 Ga is now 3.05 Å away), and lies 0.6 Å off the site."], "on DD-RSH-CAM": ["Our DFT code then relaxed the perfect cell and six of the defect's structures in DD-RSH-CAM, on the same lattice. The perfect cell's atoms moved by up to 0.01 Å, which gained 0.01 eV, and the defect's structures were given the same moves beforehand. The valence-band top and the gap of 1.89 eV are DD-RSH-CAM's by our DFT code for the crystal's own cell, whose atoms were relaxed likewise, but on a k-mesh and with its symmetry kept. That widened the gap by 0.01 eV. DD-RSH-CAM's share of exact exchange falls from 100% at short range to 9% at long range, which is the inverse of the crystal's electronic permittivity, and is half way between at 0.4 Å.", "At each structure's end our DFT code searched for a lower electronic state, with the net spin free. The atoms were held in that search, so it can miss a state that is lower only once they have moved. For the states that count it found none more than 0.03 eV lower.", "With r²SCAN, VASP also relaxed the states that are stable or nearly so in a larger supercell, of 96 atoms whose images lie 13.9 Å apart, and corrected them likewise. That changed their energies by −0.06 eV at +1, −0.15 eV at 0 and −0.11 eV at −1. In that cell they and the perfect crystal were last relaxed with four k-points in place of one, which by itself changed their energies by up to 0.07 eV, except that a state with a trapped or a widely spread carrier kept one, and takes that change from a state without it. DD-RSH-CAM wasn't run in that cell, and its energies at those charges are given the same changes. Any other charge takes the change of the nearest one that was repeated without a trapped carrier. Where its own electron is spread and not trapped, that state takes the change of the one without it.", "As the Fermi level rises through the gap, the defect's charge goes from +1 to −1. (+1/−1) lies 1.03 eV above the valence-band top and 0.87 eV below the conduction-band bottom. It takes more than one electron at once, but there the charge 0 lies 0.08 eV higher, so near that a negative U isn't shown.", "Counting from the valence-band top, the study from r²SCAN's energies, in HSE06's gap of 1.7 eV, has (+1/−1) at 0.98 eV. That puts (+1/−1) 0.69 eV below HSE06's conduction-band bottom.", "At a charge of +1, it has 1 Al at 1.83 Å and 2 Ga at 2.06 Å, where As had 1 Al at 2.45 Å and 3 Ga at 2.46 Å (of which 1 Ga is now 3.39 Å away), and lies 0.5 Å off the site. At a charge of −1, it has 1 Al at 1.72 Å and 2 Ga at 1.84 to 2.61 Å, where As had 1 Al at 2.45 Å and 3 Ga at 2.46 Å (of which 1 Ga is now 2.88 Å away), and lies 0.9 Å off the site, and 2 Ga atoms have moved 0.6 to 0.7 Å off their sites.", "At a charge of −3 it can rearrange, but the best such structure that was found misses being stable by 0.62 eV where it comes nearest: it has 1 Al at 1.72 Å and 2 Ga at 1.95 to 2.29 Å, where As had 1 Al at 2.45 Å and 3 Ga at 2.46 Å (of which 1 Ga is now 3.06 Å away), and lies 1.1 Å off the site, and 2 Ga atoms have moved 0.8 to 1.0 Å towards the defect's site.", "The defect's own relaxation in DD-RSH-CAM gained 0.02 eV at +1, 0.03 eV at 0, 0.06 eV at −1, 0.05 eV at −2 and 0.04 eV at −3.", "The following capture's numbers are only for information, and aren't settled, since one of its two states isn't counted as stable. At a charge of −1 the defect can capture a hole from the valence-band top, which frees 0.95 eV. The atoms then move, by 11.3 amu^½ Å in mass-weighted distance, and give 0.79 eV to phonons, so the emission peaks at 0.16 eV. Of that relaxation, 0.02 eV is the correction for the cell's size, mostly for the ions' polarisation beyond it. The motion and its forces are only those within the cell. By the forces that set off that motion, the phonons' mean energy is 19 meV, and so the Huang–Rhys factor is 42. That makes the band 0.28 eV wide at half its height in the cold, and 0.48 eV at 300 K. The two states' parabolas cross 0.01 eV up, which is the classical barrier to capture without light. Any error in DD-RSH-CAM's gap passes into these energies. This capture is at the level (0/−1), 0.95 eV above the valence-band top and 0.94 eV below the conduction-band bottom. That isn't among the levels above, since the state at a charge of 0 misses being stable by 0.08 eV where it comes nearest. In that state, with one unpaired electron and 37% of the atoms' spin on one Ga, it has 1 Al at 1.82 Å and 2 Ga at 2.03 Å, where As had 1 Al at 2.45 Å and 3 Ga at 2.46 Å (of which 1 Ga is now 3.04 Å away), and lies 0.6 Å off the site."]}, "run_times": ["HSE06 single point, with a search for lower states, in our DFT code, 2 runs (48 atoms): 474 to 768 s each on 8 vCPUs (Intel Xeon).", "HSE06 relaxation, with a search for lower states, in our DFT code, 8 runs (48 atoms): 140 to 715 s each on 8 vCPUs (AMD EPYC, Intel Xeon).", "HSE06 band edges of the host in our DFT code, 2 runs (8 atoms): 14 to 28 s each on 16 vCPUs (AMD EPYC, Intel Xeon).", "HSE06 relaxation of the host's own cell in our DFT code (8 atoms): 14 s on 8 vCPUs (AMD EPYC).", "DD-RSH-CAM single point, with a search for lower states, in our DFT code, 2 runs (48 atoms): 975 to 1,130 s each on 8 vCPUs (Intel Xeon).", "DD-RSH-CAM relaxation, with a search for lower states, in our DFT code, 8 runs (48 atoms): 261 to 1,425 s each on 8 vCPUs (AMD EPYC, Intel Xeon).", "DD-RSH-CAM band edges of the host in our DFT code, 2 runs (8 atoms): 17 to 21 s each on 16 vCPUs (AMD EPYC).", "DD-RSH-CAM relaxation of the host's own cell in our DFT code (8 atoms): 29 s on 8 vCPUs (Intel Xeon).", "HSE06 single point of a reference in our DFT code, 2 runs (2 atoms): 10 to 57 s each on 8 vCPUs (AMD EPYC).", "r²SCAN single point, with a search for lower states, in our DFT code, 3 runs (48 atoms): 87 to 147 s each on 8 vCPUs (Intel Xeon).", "r²SCAN single point of a reference in our DFT code, 2 runs (2 atoms): 6 to 9 s each on 8 vCPUs (AMD EPYC).", "G₀W₀ of the host in our DFT code (8 atoms): 9 s on 16 vCPUs (AMD EPYC).", "G₀W₀ of a doped supercell in our DFT code, 2 runs (48 atoms): 54 to 57 s each on 16 vCPUs (AMD EPYC)."]}